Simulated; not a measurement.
{"formula": "NpS2Br2", "space_group": "C2/m", "property": "Bader charges", "method": {"name": "r²SCAN+rVV10, with Bader's analysis of the density", "program": "our DFT code", "known_error": "In our tests on over 100 crystals, our DFT code's and VASP's mean charges of an element differed by 0.01 e in the median, and by about 0.3 e at most, in perchlorates, where our DFT code's match a calculation with all the electrons."}, "notes": ["A Bader charge is not an oxidation state: in a salt it's usually smaller, and in an alloy it also counts how the atoms share the space.", "Our own script averages the atoms' charges, and gives any maximum of the density on a bond between two like atoms of a non-metal or metalloid to those atoms.", "The values leave out spin–orbit coupling.", "The remaining notes are on the crystal's structure and ground state.", "A partly filled 5f shell has several states in r²SCAN, and a calculation can end in one that is up to 0.1 eV per atom above the lowest, with another gap and another ranking of the magnetic orders.", "The ground state's moments on neptunium are the spins alone, without the orbital moments that spin–orbit coupling brings. The real moments on neptunium, and their order, may be quite different, or they may vanish.", "r²SCAN puts the filled 5f levels of neptunium too high and the empty ones too low, so the real gap may be much wider than r²SCAN's, as it was by 1.5 to 2 eV in our tests of three dioxides.", "r²SCAN+rVV10 can choose the wrong magnetic order, or give one to a crystal that really has none."], "caution": "The crystal's structure or ground state is in some doubt; see the notes after the results.", "values": {"mean_charges_e": {"Np": 2.03, "S": -0.42, "Br": -0.59}, "mean_basin_volumes_Å3": {"Np": 18.8, "S": 27.8, "Br": 35.3}}, "structure": {"cell": {"a": 7.076, "b": 12.891, "c": 6.97, "beta": 112.5}, "sites": [["Np", "4g", 0, 0.145, 0], ["S", "4i", 0.1184, 0, 0.3146], ["S", "4i", 0.3085, 0, 0.1551], ["Br", "8j", 0.2415, 0.1942, 0.753]], "relaxed_in": "r²SCAN+rVV10", "starting_structure": "a calculated one from the Alexandria database"}, "ground_state": {"method": "r²SCAN+rVV10", "program": "our DFT code", "energy_above_hull_meV_per_atom": 33, "magnetic_order": "antiferromagnetic"}, "notes_on_the_results": {"notes": ["The remaining notes are on the crystal's structure and ground state.", "In its magnetic order, a distortion strains the crystal by up to 0.3% and shifts atoms by up to 0.03 Å, which is averaged out in the structure that is given."]}, "run_times": {"this_property": ["Our DFT code, r²SCAN+rVV10 single point with Bader charges (20 atoms, 80 k-points, spin-polarised): 2.3 min on 16 vCPUs (Intel Xeon)."]}}